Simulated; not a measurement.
{"material": "amorphous In₁₁Ag₇Se₅₂Te₃₀", "nominal_atomic_percent": {"Ag": 7.0, "In": 11.0, "Se": 52.0, "Te": 30.0}, "how_its_cells_were_made": "The learned potential PET-MAD-S 1.6 cooled 6 melts of about 100 atoms (starting temperature 900 to 1000 K) at 6.7 to 7.5 K/ps, under 1 GPa and with its pressure corrected to DFT's, to 45% of their starting temperature, and then to 300 K in a few ps. VASP, in r²SCAN+rVV10 without spin, then relaxed each glass's atoms and volume at 0 K. The melts were cooled under a load, which was chosen to bring six trial glasses near their measured densities. So fast a quench leaves more disorder than a real glass has, and the composition may really crystallise or unmix.", "cell": "Number 3 of 6. One cell's values scatter about the glass's.", "atoms_in_the_cell": {"Ag": 7, "In": 11, "Se": 52, "Te": 30}, "structure": {"method": "A learned potential's quench, last relaxed in r²SCAN+rVV10 by our DFT code.", "cubic_cell_side_angstrom": 14.413, "positions_angstrom": {"Ag": [[5.11, 13.23, 8.5], [8.09, 10.79, 11.31], [13.01, 12.89, 11.08], [8.34, 4.76, 9.43], [10.05, 11.19, 13.83], [5.37, 3.0, 11.5], [0.22, 3.91, 11.97]], "In": [[0.37, 13.25, 7.14], [9.63, 11.87, 3.49], [8.0, 8.31, 6.16], [6.87, 8.59, 2.14], [8.52, 5.28, 3.47], [1.15, 4.98, 5.18], [13.85, 3.04, 8.06], [6.44, 11.89, 0.46], [1.27, 1.04, 4.28], [8.39, 1.53, 3.06], [12.37, 3.08, 3.18]], "Se": [[0.29, 8.05, 10.81], [6.61, 3.5, 3.19], [11.32, 10.77, 1.62], [9.65, 4.89, 5.92], [13.01, 4.67, 5.09], [0.06, 1.77, 10.35], [5.62, 11.28, 6.7], [7.89, 2.66, 11.08], [3.86, 4.68, 12.95], [1.89, 7.41, 4.61], [4.3, 5.84, 2.12], [2.53, 3.32, 3.64], [6.74, 14.28, 4.38], [11.64, 6.07, 10.76], [2.43, 1.66, 9.81], [11.2, 3.16, 8.42], [3.26, 0.17, 5.77], [0.76, 12.43, 12.46], [13.12, 11.8, 8.71], [0.74, 8.64, 6.25], [4.01, 10.79, 0.13], [2.61, 10.31, 8.9], [2.7, 13.58, 2.06], [7.23, 10.03, 7.92], [9.15, 13.91, 1.47], [9.4, 6.6, 7.56], [10.08, 3.51, 1.98], [9.95, 9.14, 4.51], [8.35, 13.15, 5.76], [13.98, 1.27, 2.33], [7.02, 11.06, 2.98], [5.9, 14.41, 0.0], [2.19, 3.85, 7.35], [13.79, 10.67, 13.39], [13.2, 4.99, 1.17], [11.3, 0.08, 0.62], [13.8, 1.08, 6.26], [11.83, 13.04, 4.41], [8.43, 6.7, 1.09], [3.63, 9.98, 6.77], [13.46, 9.91, 5.27], [9.12, 8.63, 10.15], [10.58, 7.72, 0.76], [4.95, 5.1, 9.53], [10.28, 1.94, 4.83], [6.38, 7.01, 12.51], [7.8, 10.0, 13.76], [6.58, 7.13, 4.4], [0.76, 12.28, 4.65], [11.57, 8.71, 6.2], [4.5, 8.08, 1.14], [14.09, 5.7, 7.97]], "Te": [[4.0, 10.51, 12.0], [4.12, 2.52, 6.15], [5.56, 4.17, 0.6], [1.65, 6.28, 9.46], [4.67, 0.76, 2.1], [11.77, 8.53, 10.01], [8.73, 3.53, 13.27], [12.02, 6.79, 2.62], [2.19, 2.77, 13.7], [5.55, 1.56, 8.45], [8.83, 6.43, 11.67], [5.74, 5.35, 7.09], [7.65, 3.2, 7.06], [11.61, 3.1, 12.69], [9.83, 0.62, 6.97], [3.48, 0.87, 12.05], [12.81, 12.86, 2.08], [0.42, 9.49, 0.94], [5.09, 7.54, 10.43], [3.14, 11.79, 3.94], [11.24, 1.6, 10.47], [13.67, 6.47, 12.63], [2.37, 12.88, 9.14], [5.8, 12.39, 11.18], [9.19, 12.9, 9.8], [0.19, 0.01, 14.06], [10.59, 13.3, 12.22], [1.75, 7.41, 13.97], [1.52, 5.38, 1.52], [10.7, 11.19, 8.07]]}}, "density": {"method": "The volume that VASP's r²SCAN+rVV10 gave after the learned potential's quench.", "known_error": "It was about 4% under the measured density in 32 chalcogenide glasses and films.", "g_per_cm3": 5.52}, "thermal_conductivity": {"method": "Calculated by the harmonic theory of Allen and Feldman, in r²SCAN+rVV10 without spin, by our plane-wave PAW DFT code. That relaxed the cell's atoms again at its volume, to 0.003 eV/Å, and found its force constants by perturbation theory, at 420 eV and Γ. They were interpolated to 4×4×4 wavevectors. The long-ranged forces of the Born charges are left out in this cell, where the filled and empty levels at that k-point, which may be a defect's, lie within 0.5 eV, and the levels there are smeared by 0.05 eV. A mode's diffusivity sums its couplings to the others by the heat flux, and we gave that sum's delta function a Gaussian's standard deviation of 0.32 meV, which is four spacings of the lower half of the modes. The modes have Bose–Einstein statistics, and the structure is frozen at every temperature. Anharmonicity, the long free paths of sound waves, any electrons' heat and a film's interfaces are left out.", "known_error": "It usually reads low, and it failed its check on changes. For about 35 chalcogenide glasses and films at room temperature, it gave a median of about 0.75 of the measured value, and 0.6 to 1.15 for eight in ten. Most bulk selenides read about 0.7, as did Ge₂Sb₂Te₅, the best-measured film, while one laboratory's films and two Te-rich glasses mostly read high. It followed the changes among bulk Ge–Ga–Se glasses, but among like tellurides it did worse than assuming none. Other temperatures are unchecked, and many such glasses soften or crystallise below 600 K.", "at_300_k_w_per_m_k": 0.152, "along_x_y_and_z_at_300_k_w_per_m_k": [0.165, 0.152, 0.141], "by_temperature_w_per_m_k": {"100 K": 0.141, "150 K": 0.148, "200 K": 0.15, "250 K": 0.152, "300 K": 0.152, "400 K": 0.153, "500 K": 0.153, "600 K": 0.154}}, "run_times": ["r²SCAN+rVV10 relaxation, perturbation theory and Allen–Feldman sums in our DFT code (100 atoms): 3,911 s on 16 vCPUs (AMD EPYC)."]}